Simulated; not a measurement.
{"series": "Binding of L, with a charge of −2, to give Hg(II) with 1 × L, at a net charge of 0", "what_changes": "the ligand L", "about": "These values are gathered from the members' own records, and the series may have further members that aren't given here. A pair of members is compared in the methods that have both. The methods disagree on it if two put it in opposite orders, each by more than any stated margin, and it's otherwise too close to tell if one is within that margin. Signs are counted likewise. A percentage is null where the mean size is within the margin. Agreement between methods doesn't show that they're right.", "quantities": [{"quantity": "log₁₀ K of binding, with 12 outer waters", "methods_and_checks": ["Single points in def2-TZVPD and SMD water, with any CCSD(T) in a local approximation (DLPNO) and near its basis limit, on B3LYP-D4's structures and vibrations of the lowest forms that a learned potential proposed, at 25 °C. Any CCSD(T) has ωB97M-V's outer waters. All methods share their arrangements, which scatter by about 6 kJ/mol a solute, so small differences between members may be chance. Against 553 binding constants that were measured, or follow from measured constants, ωB97M-V's values with 12 outer waters were 2.5 powers of ten off on average (50% of their mean size), with a mean error of +1.8. The other methods' average misses were: PBE0-D3(BJ) 3.3, r²SCAN-D4 2.9, CCSD(T) 2.5 (on 131). Between like-charged cases that differ only in the ion or the ligand, the 2741 changes were off by 67% of their measured mean size, and 92% of the 1754 of a power of ten or more had the right sign. Within one oxidation state, the 2708 changes were off by 67% of their measured mean size, and 92% of the 1736 of a power of ten or more had the right sign. The check of ωB97M-V, whose marks were 2 powers of ten, 50% and 85%, was missed."], "members": [{"member": "malonate, as C₃H₂O₄²⁻", "note": "[Hg(H₂O)₆]²⁺ + C₃H₂O₄²⁻ ⇌ [Hg(C₃H₃O₄)(OH)(H₂O)₂] + 3 H₂O.", "ωB97M-V": 2.2, "PBE0-D3(BJ)": 6.2, "r²SCAN-D4": 4.9, "CCSD(T)": 8.8}, {"member": "oxalate, as C₂O₄²⁻", "note": "[Hg(H₂O)₆]²⁺ + C₂O₄²⁻ ⇌ [Hg(C₂O₄)(H₂O)₃] + 3 H₂O.", "ωB97M-V": 6.6, "PBE0-D3(BJ)": 7.4, "r²SCAN-D4": 7.5, "CCSD(T)": 10.8}, {"member": "sulfate, as SO₄²⁻", "note": "[Hg(H₂O)₆]²⁺ + SO₄²⁻ ⇌ [Hg(SO₄)(H₂O)₅] + H₂O.", "ωB97M-V": 2.3, "PBE0-D3(BJ)": 2.2, "r²SCAN-D4": 2.3, "CCSD(T)": 4.2}], "agreement": {"margin": 0.5, "all methods": {"on_each_member's_sign": {"agree": 3, "disagree": 0}, "on_each_pair's_order": {"agree": 2, "disagree": 0, "too_close_to_tell": 1}}, "PBE0-D3(BJ) against ωB97M-V": {"on_each_member's_sign": {"agree": 3, "disagree": 0}, "on_each_pair's_order": {"agree": 2, "disagree": 0, "too_close_to_tell": 1}, "mean_difference": 1.57, "mean_absolute_difference_as_percent_of_the_mean_size": 44.1, "mean_absolute_difference_in_changes_between_members_as_percent_of_their_mean_size": 93.2}, "r²SCAN-D4 against ωB97M-V": {"on_each_member's_sign": {"agree": 3, "disagree": 0}, "on_each_pair's_order": {"agree": 2, "disagree": 0, "too_close_to_tell": 1}, "mean_difference": 1.2, "mean_absolute_difference_as_percent_of_the_mean_size": 32.4, "mean_absolute_difference_in_changes_between_members_as_percent_of_their_mean_size": 61.4}, "CCSD(T) against ωB97M-V": {"on_each_member's_sign": {"agree": 3, "disagree": 0}, "on_each_pair's_order": {"agree": 2, "disagree": 0, "too_close_to_tell": 1}, "mean_difference": 4.23, "mean_absolute_difference_as_percent_of_the_mean_size": 114.4, "mean_absolute_difference_in_changes_between_members_as_percent_of_their_mean_size": 106.8}}}, {"quantity": "log₁₀ K of binding, with no outer waters", "methods_and_checks": ["Single points in def2-TZVPD and SMD water, with any CCSD(T) in a local approximation (DLPNO) and near its basis limit, on B3LYP-D4's structures and vibrations of the lowest forms that a learned potential proposed, at 25 °C. Each species' form was chosen by ωB97M-V, allowing for outer waters, and so needn't be its lowest without them, or in another method. Against 553 binding constants that were measured, or follow from measured constants, ωB97M-V's values with no outer waters were 9.3 powers of ten off on average (185% of their mean size), with a mean error of +9.3. The other methods' average misses were: PBE0-D3(BJ) 10.0, r²SCAN-D4 10.1, LC-ωPBE-D3(BJ) 10.4, CCSD(T) 9.1 (on 188). Between like-charged cases that differ only in the ion or the ligand, the 2741 changes were off by 121% of their measured mean size, and 93% of the 1754 of a power of ten or more had the right sign. Within one oxidation state, the 2708 changes were off by 120% of their measured mean size, and 93% of the 1736 of a power of ten or more had the right sign. The check of ωB97M-V, whose marks were 2 powers of ten, 50% and 85%, was missed."], "members": [{"member": "malonate, as C₃H₂O₄²⁻", "note": "[Hg(H₂O)₆]²⁺ + C₃H₂O₄²⁻ ⇌ [Hg(C₃H₃O₄)(OH)(H₂O)₂] + 3 H₂O.", "ωB97M-V": 16.5, "PBE0-D3(BJ)": 19.2, "r²SCAN-D4": 19.0, "LC-ωPBE-D3(BJ)": 18.3, "CCSD(T)": 23.1}, {"member": "oxalate, as C₂O₄²⁻", "note": "[Hg(H₂O)₆]²⁺ + C₂O₄²⁻ ⇌ [Hg(C₂O₄)(H₂O)₃] + 3 H₂O.", "ωB97M-V": 14.6, "PBE0-D3(BJ)": 15.0, "r²SCAN-D4": 14.9, "LC-ωPBE-D3(BJ)": 15.6, "CCSD(T)": 18.8}, {"member": "sulfate, as SO₄²⁻", "note": "[Hg(H₂O)₆]²⁺ + SO₄²⁻ ⇌ [Hg(SO₄)(H₂O)₅] + H₂O.", "ωB97M-V": 10.3, "PBE0-D3(BJ)": 11.4, "r²SCAN-D4": 12.2, "LC-ωPBE-D3(BJ)": 10.2, "CCSD(T)": 12.2}], "agreement": {"margin": 0.5, "all methods": {"on_each_member's_sign": {"agree": 3, "disagree": 0}, "on_each_pair's_order": {"agree": 3, "disagree": 0}}, "PBE0-D3(BJ) against ωB97M-V": {"on_each_member's_sign": {"agree": 3, "disagree": 0}, "on_each_pair's_order": {"agree": 3, "disagree": 0}, "mean_difference": 1.4, "mean_absolute_difference_as_percent_of_the_mean_size": 10.1, "mean_absolute_difference_in_changes_between_members_as_percent_of_their_mean_size": 37.1}, "r²SCAN-D4 against ωB97M-V": {"on_each_member's_sign": {"agree": 3, "disagree": 0}, "on_each_pair's_order": {"agree": 3, "disagree": 0}, "mean_difference": 1.57, "mean_absolute_difference_as_percent_of_the_mean_size": 11.4, "mean_absolute_difference_in_changes_between_members_as_percent_of_their_mean_size": 35.5}, "LC-ωPBE-D3(BJ) against ωB97M-V": {"on_each_member's_sign": {"agree": 3, "disagree": 0}, "on_each_pair's_order": {"agree": 3, "disagree": 0}, "mean_difference": 0.9, "mean_absolute_difference_as_percent_of_the_mean_size": 7.0, "mean_absolute_difference_in_changes_between_members_as_percent_of_their_mean_size": 30.6}, "CCSD(T) against ωB97M-V": {"on_each_member's_sign": {"agree": 3, "disagree": 0}, "on_each_pair's_order": {"agree": 3, "disagree": 0}, "mean_difference": 4.23, "mean_absolute_difference_as_percent_of_the_mean_size": 30.7, "mean_absolute_difference_in_changes_between_members_as_percent_of_their_mean_size": 75.8}}}, {"quantity": "the product's shortest bond from the centre to that ligand, in Å", "methods_and_checks": ["B3LYP-D4 in C-PCM water, with no outer waters. Each species' form was chosen by ωB97M-V, allowing for outer waters, and so needn't be its lowest without them, or in another method."], "members": [{"member": "malonate, as C₃H₂O₄²⁻", "note": "In [Hg(C₃H₃O₄)(OH)(H₂O)₂].", "B3LYP-D4": 2.074}, {"member": "oxalate, as C₂O₄²⁻", "note": "In [Hg(C₂O₄)(H₂O)₃].", "B3LYP-D4": 2.276}, {"member": "sulfate, as SO₄²⁻", "note": "In [Hg(SO₄)(H₂O)₅].", "B3LYP-D4": 2.295}]}]}